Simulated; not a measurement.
{"fragment": "Si2H6", "formula": "Si2H6", "covered_by": "(Cp)*, 4 in the cell, or 2.7 a nm²", "abbreviations": {"Cp": "cyclopentadienyl, C5H5"}, "face": "CoSi₂(111)", "about": "Part of a network of reactions for the thermal atomic layer deposition of CoSi2 on itself. The slab was cut from the crystal at rev-vdW-DF2's lattice (a = 5.349 Å), and is 10.7 Å thick, with its lowest 50% of atoms held and Si outermost. In rev-vdW-DF2 it had the lowest surface energy of 18 endings of 9 low-index faces that aren't polar, each in its smallest cell, at chemical potentials midway between those of the film's equilibria with its two neighbouring solids. In rev-vdW-DF2's tests of this slab with Cl, CO and an adatom, a finer k-mesh than the energies' moved an energy of adsorption by up to 0.02 eV (1.6%), a wider cell (where the site was the same) by 0.01 eV (1.2%), and more held layers by 0.09 eV (7.5%), where the percentages are of those energies' mean size.", "method": "Plane-wave PAW DFT in our DFT code. rev-vdW-DF2 made the structures and vibrations, from starts that learned potentials proposed, and r²SCAN+rVV10, optB88-vdW and RPBE are single points on those structures. optB88-vdW is close kin to rev-vdW-DF2, so their agreement shows little. RPBE has no dispersion, so it binds large fragments too weakly, to the slab and to each other. A star marks what is adsorbed. Energies are electronic, with no zero-point energy unless they say so. PET-MAD ran with D3 dispersion. The slab is Co48Si96, with its lowest 72 atoms held, in a cell of 1.49 nm² by 32.5 Å, with a dipole correction. Its k-mesh is 2×2 shifted for structures and 3×3 shifted for energies, which are extrapolated from a Gaussian smearing of 0.2 eV. Each energy had a search for lower electronic states. rev-vdW-DF2's also tested for a magnet, and the other methods have spin only where it found one. In a bond or a structure the slab's atoms are marked (s) and the layer's (l), and z is from the slab's highest atom under the layer alone. Atoms count as bonded within 1.22 times the sum of their covalent radii plus 0.1 Å, and hollows of different stacking aren't told apart. Wavenumbers are with the slab held still, so by the reduced mass the stretch of a bond to one of its atoms is too low, by up to about half where that atom is much the lighter. The layer is held still too, so the stretch of a heavy atom's bond to one of its light atoms can be several times too low. The layer's copies are spectators, and whatever the equation names is added to them. Every structure has that same count, which stay whole on the slab but are arranged anew, and its energy is taken against the layer alone, as its own search arranged it, which needn't be the lowest way. What is added can squeeze the spectators into the rest of a small cell, which can cost more than on a wide face at this coverage. Only a metal atom that is added, bare or in a complex, may bond to spectators, and not if one of its ligands is their like. Any other bond to one counts as another species, and so as another step. Whether such a layer would form, or last at a process's temperature, isn't tested here.", "the_layer_alone_in_rev-vdW-DF2": {"copies_by_their_bonds": {"C to 1 Co; C to 1 Co and 1 Si; C to 1 Si": 2, "C to 1 Co and 1 Si (×2); C to 1 Si": 1, "C to 1 Co and 1 Si; C to 1 Si (×2)": 1}}, "known_errors": ["Against 9 binding energies of H, O and small molecules on Ru, Rh and Ir, derived from measurements, the mean absolute error was 0.33 eV (29% of the mean size) in rev-vdW-DF2, 0.49 (43%) in r²SCAN+rVV10, 0.33 (29%) in optB88-vdW and 0.29 (25%) in RPBE. In rev-vdW-DF2, all of them were too strong. RPBE's error is mostly that of NH₃ and two alkanes, which it binds too weakly or not at all. In rev-vdW-DF2, 7 differences between them of over 0.2 eV (0.61 on average) were 25% off, and 100% had the right sign. So rev-vdW-DF2 missed our pass mark (0.2 eV and 25%, with differences under 50% off and 85% right in sign). Trends between faces are barely tested. No measured case had a halogen, a precursor or a large ligand, or was on Mo or a compound.", "That check is of clean faces. Among spectators only two values were checked, water's binding among O on Ru and CO's barrier to burning among O on Rh (with 0.44 of a layer, against the measured 0.5), and the mean absolute error was 0.18 eV (20% of the mean size) in rev-vdW-DF2, 0.33 (37%) in r²SCAN+rVV10, 0.18 (21%) in optB88-vdW and 0.27 (30%) in RPBE. These are too few for a pass.", "A lower arrangement may exist. A fragment that is no step's reactant has seldom had such a start.", "Of 161 random states and tops on covered faces, a search twice as long from another seed found one lower by over 0.1 eV for 29 (18%), by 1.12 eV at most, and only a higher one for 25. It found one for 1 of the 2 that had none.", "In 14 random cases with no spin in the narrower cells, VASP's r²SCAN+rVV10 gave the saddles' heights over their two ends within 0.008 eV of this program's on average (1.0% of their mean size), and 0.04 eV at worst."], "search": "The learned potential PET-MAD relaxed 56 starts, and then 64 changes to the lowest. The starts brought the free molecule down onto the layer or into a hole in it, or took its poses from the clean face, so a lower form may lie behind a barrier. Another learned potential relaxed the lowest again. DFT relaxed 5 of the proposed structures.", "reaction": "Si2H6(g) → Si2H6*", "its_energy_eV": {"covered": {"rev-vdW-DF2": -0.36, "r²SCAN+rVV10": -0.36, "optB88-vdW": -0.48, "RPBE": 0.25, "range": "0.73 eV, 201% of their mean size (0.12 eV without RPBE)", "signs": "differ, but only by RPBE's"}, "clean": {"rev-vdW-DF2": -0.35, "r²SCAN+rVV10": -0.33, "optB88-vdW": -0.43, "RPBE": 0.19}}, "rise_from_the_clean_face_eV": {"rev-vdW-DF2": -0.02, "r²SCAN+rVV10": -0.03, "optB88-vdW": -0.06, "RPBE": 0.06, "range": "0.12 eV, of values near zero (0.04 eV without RPBE)", "signs": "differ, but only by RPBE's"}, "in_rev-vdW-DF2": {"bonded": "it lies clear of the slab", "bonded_on_the_clean_face": "no bond to the slab", "bonds_to_the_slab_Å": "none, and the nearest contact is 3.27 Å", "own_bonds_Å": {"Si1–H2": 1.49, "Si1–H3": 1.5, "Si1–H4": 1.5, "Si1–Si5": 2.35, "Si5–H6": 1.49, "Si5–H7": 1.5, "Si5–H8": 1.49}, "bader_charge_e": 0.0, "bader_charges_e": {"Si1": 1.91, "H2": -0.64, "H3": -0.64, "H4": -0.65, "Si5": 1.96, "H6": -0.64, "H7": -0.64, "H8": -0.65}, "work_function_eV": {"the_layer_alone": 3.91, "with_it": 3.89}, "wavenumbers_cm-1": "33 47 54 60 70 126 177 360 386 418 606 619 813 887 903 908 919 924 2123 2141 2144 2151 2158 2166", "to_the_nearest_spectators_Å": ["H4–H(l) 2.29", "Si1–H(l) 3.21", "Si1–H(l) 3.24"], "structure_Å": "Si1 0.00 0.00 4.43; H2 -1.24 -0.16 5.25; H3 0.74 -1.30 4.41; H4 -0.41 0.32 3.03; Si5 1.35 1.72 5.27; H6 0.56 2.98 5.40; H7 2.51 1.97 4.35; H8 1.89 1.35 6.61; H(l) 0.30 2.29 2.11; H(l) 0.28 -1.69 1.72; H(l) 2.78 -0.15 2.77"}, "notes": ["Some of the clean face's values are from a cell of another width."], "run_times": ["a search for a fragment's layers with the learned potential PET-MAD (244 atoms): 6,794 s on 16 vCPUs (AMD EPYC).", "anneals by molecular dynamics, and relaxations with a learned potential, and not DFT (184 atoms): 111 s on one shared H100.", "relaxations with a learned potential, and not DFT, 2 runs (184 to 192 atoms): 2 to 4 s each on one shared H100.", "rev-vdW-DF2 relaxation of a slab in our DFT code, 9 runs (184 to 192 atoms): 186 to 3,055 s each on 16 vCPUs (AMD EPYC, Intel Xeon).", "rev-vdW-DF2 single point on a slab in our DFT code, with a search for lower electronic states, 4 runs (184 to 192 atoms): 162 to 2,036 s each on 16 vCPUs (AMD EPYC, Intel Xeon).", "a search for a fragment's poses with the learned potential PET-MAD (152 atoms): 424 s on 16 vCPUs (AMD EPYC).", "a search for a fragment's poses among spectators with the learned potential PET-MAD (192 atoms): 1,113 s on 16 vCPUs (AMD EPYC).", "r²SCAN+rVV10 single point on a slab in our DFT code, with a search for lower electronic states, 2 runs (184 to 192 atoms): 360 to 707 s each on 16 vCPUs (AMD EPYC, Intel Xeon).", "optB88-vdW single point on a slab in our DFT code, with a search for lower electronic states, 2 runs (184 to 192 atoms): 156 to 258 s each on 16 vCPUs (Intel Xeon).", "RPBE single point on a slab in our DFT code, with a search for lower electronic states, 2 runs (184 to 192 atoms): 102 to 127 s each on 16 vCPUs (AMD EPYC, Intel Xeon).", "rev-vdW-DF2 force constants of an adsorbate by finite differences in our DFT code, 2 runs (192 atoms): 770 to 1,565 s each on 16 vCPUs (AMD EPYC, Intel Xeon)."]}